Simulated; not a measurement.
{"formula": "MgZrN2", "space_group": "R-3m", "property": "point defect", "of": {"defect": "interstitial N"}, "method": {"name": "HSE06 supercell at one k-point, with the atoms held where r²SCAN left them after a search in PBEsol, and corrected for its size", "program": "VASP 6.6.1, with our DFT code for the band gap and the permittivities, and pydefect 0.10.1 for the correction"}, "notes": ["Charges from +3 to −3 were calculated, in a supercell of 60 atoms whose images lie 9.6 Å apart. There, at one mean-value k-point, away from Γ, VASP relaxed 24 defect structures with PBEsol, and then, with r²SCAN, the best at each charge that the defect held. A relaxation stops, often at its first step in the second functional, once it is predicted to gain under 4 meV more in the first or 8 meV in the second, and that gain is counted. One that runs out of steps may have up to 50 meV left. The size correction (after Kumagai and Oba) uses a static permittivity of 24 to 62 by axis.", "Each charge's spin was chosen at a k-point that splits degenerate levels, and in PBEsol unless another came close there, so a higher one may be the true one. Only its likeliest places were calculated, so a lower one may have been missed. Only the nearest neighbours are listed, so longer bonds may be left out.", "The remaining notes are on the crystal's structure and ground state.", "The gap in r²SCAN is typically 20 to 30% too narrow, by our tests."], "caution": "Some of these results are doubtful; see the notes after them.", "structure": {"cell": {"a": 3.214, "c": 15.383}, "sites": [["Mg", "3a", 0, 0, 0], ["Zr", "3b", 0, 0, 0.5], ["N", "6c", 0, 0, 0.2461]], "relaxed_in": "r²SCAN", "starting_structure": "a calculated one from the Alexandria database"}, "values": {"host_band_gap_eV": 2.04, "stable_charges": [3, 2, 1, -1], "further_charges_may_be_stable": true, "transition_levels": [{"charges": "+3/+2", "above_valence_band_eV": 0.03, "below_conduction_band_eV": 2.01}, {"charges": "+2/+1", "above_valence_band_eV": 0.67, "below_conduction_band_eV": 1.37}, {"charges": "+1/-1", "above_valence_band_eV": 1.26, "below_conduction_band_eV": 0.78}]}, "ground_state": {"method": "r²SCAN", "program": "our DFT code", "energy_above_hull_meV_per_atom": 11, "magnetic_order": "none"}, "notes_on_the_results": {"notes": ["VASP then ran HSE06 on five of the defect's structures and on the perfect cell, with the atoms held. Those are the states that were stable in r²SCAN or might become so, and the hybrid hasn't tested any other charge. The valence-band top is the perfect cell's highest level, moved by r²SCAN's step from its k-point to the true top, and the gap of 2.0 eV is HSE06's by our DFT code.", "As the Fermi level rises through the gap, the defect's charge goes from +3 to +2, then +1, then −1. (+3/+2) lies 0.03 eV above the valence-band top and 2.01 eV below the conduction-band bottom. (+2/+1) lies 0.67 eV above the valence-band top and 1.37 eV below the conduction-band bottom. (+1/−1) lies 1.26 eV above the valence-band top and 0.78 eV below the conduction-band bottom. It takes more than one electron at once, but there the charge 0 lies 0.10 eV higher, so near that a negative U isn't shown.", "Counting from the valence-band top, the study from r²SCAN's energies, in the same gap, has (+3/+2) at 0.35 eV; (+2/+1) at 0.81 eV; (+1/−1) at 1.32 eV.", "At a charge of −1, it has 1 N at 1.35 Å. At a charge of +1, with two unpaired electrons and 74% of the atoms' spin on two N, it has 1 N at 1.26 Å. At a charge of +2, with one unpaired electron and 76% of the atoms' spin on two N, it has 1 N at 1.20 Å. At a charge of +3, it has 1 N at 1.17 Å.", "At a charge of +3, HSE06 leaves a force of 1.6 eV/Å, net of any in the perfect cell, on an atom, so that state might gain up to some tenths of an eV by relaxing.", "That near the valence-band top, and at so high a charge, (+3/+2) may not lie in the gap at all, given the error of the correction for the cell's size. The search stops at a charge of +3, though the defect has more electrons to lose. So a level may be missing where the Fermi level is low.", "The remaining notes are on the crystal's structure and ground state.", "The crystal lies 11 meV per atom above another structure of this formula, one from the Materials Project in space group I4_1/amd."], "on_the_method": {"known_error": "This sort of defect wasn't checked systematically, but donors' levels deeper than 0.1 eV were 0.3 eV from measured ones on average, and anion vacancies' 0.5 eV."}}, "run_times": {"this_property": ["Our DFT code, r²SCAN single point (4 atoms, 196 k-points): 5 s on 4 vCPUs (AMD EPYC).", "Our DFT code, HSE06 single point with band energies (4 atoms, 432 k-points, bands at 2 k-points): 21 s on 16 vCPUs (AMD EPYC).", "Our DFT code, r²SCAN single point with band energies (4 atoms, 500 k-points, bands at 4 k-points): 5 s on 4 vCPUs (AMD EPYC).", "Our DFT code, r²SCAN DFPT Γ-point phonons, permittivity and Born charges with their ground state (4 atoms, 338 k-points, further k-points of its own for the field's response): 26 s on 4 vCPUs (AMD EPYC).", "pydefect, finite-size charge corrections, 31 runs: 2 to 3 s each on 4 vCPUs, summing to 64 s.", "Its runs, timed or not, include those on the perfect crystal, and the semilocal search for the defect's structures."]}}